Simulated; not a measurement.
{"series": "Splitting the dimer of AlMe2Z, in the gas", "what_changes": "the ligand Z", "about": "These values are gathered from the members' own records, and the series may have further members that aren't given here. A pair of members is compared in the methods that have both. The methods disagree on it if two put it in opposite orders, each by more than any stated margin, and it's otherwise too close to tell if one is within that margin. Signs are counted likewise. A percentage is null where the mean size is within the margin. Agreement between methods doesn't show that they're right.", "quantities": [{"quantity": "the reaction's enthalpy at 298 K, in kJ/mol", "methods_and_checks": ["Single points, in Gaussian bases, on PBE0-D3(BJ) structures, with shared vibrational and spin–orbit terms. CCSD(T) is in a triple-zeta basis, with MP2's correction to quadruple zeta. A member may never have been made. The check that follows covers only the members that are marked as within it. On 20 measured enthalpies of splitting dimers (halides of Li, Na, K, Al, Ga, In, Sn and Fe, and Al2Me6), ωB97M-V is off by a mean of 5 kJ/mol (3.1%), and passes the marks that were set beforehand."], "members": [{"member": "AlHMe2 (Z = H)", "note": "The dimer is bridged by 2 H.", "ωB97M-V": 139.5, "PBE0-D3(BJ)": 153.6, "r²SCAN-D4": 155.1, "ωB97M(2)": 141.6, "CCSD(T)": 145.0}, {"member": "AlMe3 (Z = Me)", "note": "It's within the check. The dimer is bridged by 2 Me.", "ωB97M-V": 87.7, "PBE0-D3(BJ)": 97.3, "r²SCAN-D4": 98.6, "ωB97M(2)": 82.4, "CCSD(T)": 85.6}, {"member": "AlMe2Et (Z = Et)", "note": "It's within the check. The dimer is bridged by 2 Me.", "ωB97M-V": 90.3, "PBE0-D3(BJ)": 100.1, "r²SCAN-D4": 99.7, "ωB97M(2)": 83.9, "CCSD(T)": 87.7}, {"member": "AlMe2(vinyl) (Z = vinyl, vinyl)", "note": "The dimer is bridged by 2 vinyl.", "ωB97M-V": 114.1, "PBE0-D3(BJ)": 125.2, "r²SCAN-D4": 129.3, "ωB97M(2)": 110.3, "CCSD(T)": 112.6}, {"member": "AlMe2F (Z = F)", "note": "It's within the check. The dimer is bridged by 2 F.", "ωB97M-V": 183.6, "PBE0-D3(BJ)": 180.6, "r²SCAN-D4": 189.6, "ωB97M(2)": 180.0, "CCSD(T)": 186.5}, {"member": "AlMe2Cl (Z = Cl)", "note": "It's within the check. The dimer is bridged by 2 Cl.", "ωB97M-V": 129.0, "PBE0-D3(BJ)": 132.5, "r²SCAN-D4": 130.6, "ωB97M(2)": 126.2, "CCSD(T)": 127.2}, {"member": "AlMe2Br (Z = Br)", "note": "It's within the check. The dimer is bridged by 2 Br.", "ωB97M-V": 121.7, "PBE0-D3(BJ)": 126.8, "r²SCAN-D4": 122.0, "ωB97M(2)": 118.3, "CCSD(T)": 121.1}, {"member": "AlMe2I (Z = I)", "note": "It's within the check. The dimer is bridged by 2 I.", "ωB97M-V": 113.8, "PBE0-D3(BJ)": 121.5, "r²SCAN-D4": 112.7, "ωB97M(2)": 109.6, "CCSD(T)": 112.6}, {"member": "AlMe2(NH2) (Z = NH2, amido)", "note": "The dimer is bridged by 2 NH2.", "ωB97M-V": 231.3, "PBE0-D3(BJ)": 240.0, "r²SCAN-D4": 238.0, "ωB97M(2)": 231.4, "CCSD(T)": 234.4}, {"member": "AlMe2(NMe2) (Z = NMe2, dimethylamido)", "note": "The dimer is bridged by 2 NMe2.", "ωB97M-V": 231.2, "PBE0-D3(BJ)": 229.7, "r²SCAN-D4": 227.8, "ωB97M(2)": 228.4, "CCSD(T)": 231.5}, {"member": "AlMe2(NEtMe) (Z = NEtMe, ethylmethylamido)", "note": "The dimer is bridged by 2 NEtMe.", "ωB97M-V": 234.0, "PBE0-D3(BJ)": 231.7, "r²SCAN-D4": 229.1, "ωB97M(2)": 229.2, "CCSD(T)": 231.8}, {"member": "AlMe2(NEt2) (Z = NEt2, diethylamido)", "note": "The dimer is bridged by 2 NEt2.", "ωB97M-V": 236.1, "PBE0-D3(BJ)": 231.9, "r²SCAN-D4": 229.4, "ωB97M(2)": 229.2, "CCSD(T)": 231.3}, {"member": "AlMe2(OH) (Z = OH, hydroxo)", "note": "The dimer is bridged by 2 OH.", "ωB97M-V": 228.9, "PBE0-D3(BJ)": 229.9, "r²SCAN-D4": 234.3, "ωB97M(2)": 226.4, "CCSD(T)": 232.7}, {"member": "AlMe2(OMe) (Z = OMe, methoxo)", "note": "The dimer is bridged by 2 OMe.", "ωB97M-V": 242.4, "PBE0-D3(BJ)": 241.3, "r²SCAN-D4": 244.8, "ωB97M(2)": 240.4, "CCSD(T)": 247.4}, {"member": "AlMe2(OEt) (Z = OEt, ethoxo)", "note": "The dimer is bridged by 2 OEt.", "ωB97M-V": 249.3, "PBE0-D3(BJ)": 247.9, "r²SCAN-D4": 251.2, "ωB97M(2)": 246.0, "CCSD(T)": 252.8}, {"member": "AlMe2(OiPr) (Z = OiPr, isopropoxo)", "note": "The dimer is bridged by 2 OiPr.", "ωB97M-V": 254.4, "PBE0-D3(BJ)": 252.7, "r²SCAN-D4": 254.2, "ωB97M(2)": 247.8, "CCSD(T)": 255.3}, {"member": "AlMe2(OtBu) (Z = OtBu, tert-butoxo)", "note": "The dimer is bridged by 2 OtBu.", "ωB97M-V": 264.0, "PBE0-D3(BJ)": 260.6, "r²SCAN-D4": 262.3, "ωB97M(2)": 256.3, "CCSD(T)": 263.1}, {"member": "AlMe2(SH) (Z = SH, sulfanyl)", "note": "The dimer is bridged by 2 SH.", "ωB97M-V": 155.0, "PBE0-D3(BJ)": 166.7, "r²SCAN-D4": 159.9, "ωB97M(2)": 153.2, "CCSD(T)": 153.9}, {"member": "AlMe2(SMe) (Z = SMe, methanethiolato)", "note": "The dimer is bridged by 2 SMe.", "ωB97M-V": 178.2, "PBE0-D3(BJ)": 190.0, "r²SCAN-D4": 182.6, "ωB97M(2)": 176.9, "CCSD(T)": 177.9}, {"member": "AlMe2(OAc) (Z = OAc, acetato)", "note": "The dimer is bridged by 2 OAc.", "ωB97M-V": 120.5, "PBE0-D3(BJ)": 121.1, "r²SCAN-D4": 122.8, "ωB97M(2)": 111.8, "CCSD(T)": 118.3}], "agreement": {"margin": 4.0, "all methods": {"on_each_member's_sign": {"agree": 20, "disagree": 0}, "on_each_pair's_order": {"agree": 170, "disagree": 6, "too_close_to_tell": 14}}, "PBE0-D3(BJ) against ωB97M-V": {"on_each_member's_sign": {"agree": 20, "disagree": 0}, "on_each_pair's_order": {"agree": 172, "disagree": 3, "too_close_to_tell": 15}, "mean_difference": 3.8, "mean_absolute_difference_as_percent_of_the_mean_size": 3.1, "mean_absolute_difference_in_changes_between_members_as_percent_of_their_mean_size": 10.0}, "r²SCAN-D4 against ωB97M-V": {"on_each_member's_sign": {"agree": 20, "disagree": 0}, "on_each_pair's_order": {"agree": 173, "disagree": 5, "too_close_to_tell": 12}, "mean_difference": 3.45, "mean_absolute_difference_as_percent_of_the_mean_size": 2.9, "mean_absolute_difference_in_changes_between_members_as_percent_of_their_mean_size": 9.8}, "ωB97M(2) against ωB97M-V": {"on_each_member's_sign": {"agree": 20, "disagree": 0}, "on_each_pair's_order": {"agree": 173, "disagree": 0, "too_close_to_tell": 17}, "mean_difference": -3.78, "mean_absolute_difference_as_percent_of_the_mean_size": 2.2, "mean_absolute_difference_in_changes_between_members_as_percent_of_their_mean_size": 4.3}, "CCSD(T) against ωB97M-V": {"on_each_member's_sign": {"agree": 20, "disagree": 0}, "on_each_pair's_order": {"agree": 176, "disagree": 0, "too_close_to_tell": 14}, "mean_difference": 0.185, "mean_absolute_difference_as_percent_of_the_mean_size": 1.3, "mean_absolute_difference_in_changes_between_members_as_percent_of_their_mean_size": 4.6}}}]}